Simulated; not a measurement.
{"formula": "Al4B6O15", "space_group": "R3", "property": "point defect", "of": {"defect": "Ho on Al's site", "site": ["Al", "9b", 0.0243, 0.7675, 0.0578]}, "method": {"name": "r²SCAN supercell at one k-point, searched from several starting structures in PBEsol, corrected for its size, and set against HSE06's band edges, with the 4f electrons of Ho held in the core, as many as Ho³⁺ has", "program": "VASP 6.6.1, with our DFT code for the band edges and the permittivity, and pydefect 0.10.1 for the correction", "known_error": "This sort of defect wasn't checked systematically, but donors' levels deeper than 0.1 eV were 0.4 eV from measured ones on average, and anion vacancies' 0.6 eV; any level at which the 4f shell of Ho gains or loses an electron is missing, and so is any charge that needs one, and localised holes were up to 0.8 eV too deep; formation energies were 0.5 eV off for Schottky and Frenkel pairs, nearly all in halides, and a like calculation of neutral oxygen vacancies was 0.8 eV off."}, "notes": ["The 4f electrons of Ho are held in the core, so any band edge, level or trapping that they would bring is left out.", "The remaining notes are on the crystal's structure and ground state.", "The gap in r²SCAN is typically 20 to 30% too narrow, by our tests."], "caution": "Some of these results are doubtful; see the notes after them.", "structure": {"cell": {"a": 11.44, "c": 6.48}, "sites": [["Al", "3a", 0, 0, 0], ["Al", "9b", 0.0243, 0.7675, 0.0578], ["B", "9b", 0.185, 0.0422, 0.3136], ["B", "9b", 0.1968, 0.1356, 0.6579], ["O", "9b", 0.0578, 0.155, 0.1805], ["O", "9b", 0.0702, 0.6844, 0.2594], ["O", "9b", 0.1549, 0.1176, 0.8594], ["O", "9b", 0.1622, 0.0274, 0.5254], ["O", "9b", 0.1748, 0.7979, 0.8999]], "relaxed_in": "r²SCAN", "starting_structure": "a calculated one from the Materials Project"}, "values": {"host_band_gap_eV": 7.76, "stable_charges": [1, 0, -2, -4], "transition_levels": [{"charges": "+1/0", "above_valence_band_eV": 1.23, "below_conduction_band_eV": 6.53, "kind": "hole localised at the defect"}, {"charges": "0/-2", "above_valence_band_eV": 6.54, "below_conduction_band_eV": 1.22}, {"charges": "-2/-4", "above_valence_band_eV": 7.36, "below_conduction_band_eV": 0.4}], "formation_energy_with_fermi_level_at_valence_band_top_eV": {"+1": 1.64, "0": 2.87, "-1": 10.02, "-2": 15.95, "-3": 23.53, "-4": 30.68}, "formation_energy_with_fermi_level_in_mid_gap_eV": 2.87, "growth_for_these_energies": {"favours_the_defect": "most", "chemical_potentials_from_elements_at_0_K_eV": {"Ho": -9.32, "Al": -6.79}, "in_equilibrium_with": ["solid HoB₃O₆ from the Materials Project", "solid HoAl₃(BO₃)₄ from the Materials Project"]}, "unpaired_electrons_outside_4f_shells": {"+1": 1, "0": 0, "-2": 0, "-4": 0}, "capture_of_a_carrier": {"charge_before": 1, "captures": "electron", "zero_phonon_line_eV": 6.53, "relaxation_energy_eV": 1.47, "mean_phonon_energy_meV": 105, "huang_rhys_factor": 14.0, "classical_barrier_to_nonradiative_capture_eV": 4.37, "emission_peak_if_radiative_eV": 5.06, "emission_width_at_300_K_eV": 0.94}}, "ground_state": {"method": "r²SCAN", "program": "our DFT code", "energy_above_hull_meV_per_atom": 0, "magnetic_order": "none"}, "notes_on_the_results": {"notes": ["Charges from +2 to −4 were calculated, in a supercell of 100 atoms whose images lie 10.9 Å apart. There, at one mean-value k-point, away from Γ, VASP relaxed 28 defect structures with PBEsol, and then, with r²SCAN, the best at each charge that the defect held. A relaxation stops, often at its first step in the second functional, once it is predicted to gain under 4 meV more in the first or 8 meV in the second, and that gain is counted. One that runs out of steps may have up to 50 meV left. The size correction (after Kumagai and Oba) uses a static permittivity of 5.2 to 6.0 by axis. Of two sites it is on the one that is lowest at a charge of 0, by 0.17 eV in PBEsol. Its other charges were started only there, and on another site its levels may differ.", "Aligned by the mean electrostatic potential, HSE06's valence-band top lies 0.90 eV below r²SCAN's, and its conduction-band bottom 0.27 eV above r²SCAN's, whose gap is 6.59 eV with the supercell's settings. Unless it is said below, a deep level stays put while those edges move, so its depth changes by that edge's shift.", "At the level (+1/0) the hole is localised on a pair of O that were 2.53 Å apart. Its energy is taken from the orbital that it empties, in the distorted cell with that orbital filled, since r²SCAN would spread it out, and moves with the valence-band top from r²SCAN to HSE06. The level (0/−2) takes more than one electron at once (negative U), and there the charge −1 lies 0.61 eV higher. The level (−2/−4) takes more than one electron at once (negative U), and there the charge −3 lies 0.22 eV higher.", "At a charge of 0, it has 6 O at 2.13 to 2.22 Å, where Al had 6 O at 1.84 to 1.93 Å, and lies 0.3 Å off the site. At a charge of −2, it has 7 O at 2.15 to 2.33 Å, where Al had 6 O at 1.84 to 1.93 Å, and lies 0.6 Å off the site, and one B atom has moved 1.6 Å off its site. At a charge of −4, it has 7 O at 2.12 to 2.42 Å, where Al had 6 O at 1.84 to 1.93 Å, and lies 0.8 Å off the site, and one B atom has moved 1.8 Å off its site. At a charge of +1 the defect has the localised hole. It is shared by two O, which close from 2.53 to 2.24 Å and hold 57% and 24% of its orbital.", "At a charge of +1 the defect can capture an electron from the conduction-band bottom, which frees 6.53 eV. The atoms then move, by 2.5 amu^½ Å in mass-weighted distance, and give 1.47 eV to phonons, so the emission peaks at 5.06 eV. Of that relaxation, 0.38 eV is the correction for the cell's size, mostly for the ions' polarisation beyond it. The motion and its forces are only those within the cell. By the forces that set off that motion, the phonons' mean energy is 105 meV, and so the Huang–Rhys factor is 14. That makes the band 0.93 eV wide at half its height in the cold, and 0.94 eV at 300 K. The two states' parabolas cross 4.4 eV up, which is the classical barrier to capture without light. Any error in HSE06's gap passes into these energies. Stiff modes rule the phonons' mean energy, so the Huang–Rhys factor is a lower bound. This isn't the light of a transition within Ho's own d or f shells, which wasn't calculated. The electron is taken from its band's edge, though by this method it first traps itself in this crystal, by 1.02 eV, which would lower the zero-phonon line by as much. In our tests in GaN, this method's emission peaks were 0.15 to 0.9 eV too low.", "By this method a hole also traps itself in the perfect crystal, by 0.89 eV, so no more than the rest of its depth binds it to the defect.", "With the Fermi level at the valence-band top, the formation energy is 2.84 eV at a charge of +2. By these runs that charge is never stable, and in a larger cell the defect may not keep it.", "O₂ is taken as no richer than at 1000 K and 1 bar, and all else is at 0 K. With the Fermi level less than 0.09 eV below the conduction-band bottom its energy is below zero, so it would form until it had pushed the Fermi level back. The supercell's shape and volume were held, and the strain around this Ho reaches its images, so the formation energies may be too high or too low.", "The size correction reaches 3.3 eV, so the energy at a charge of −3 and −4 is less sure. By this method, but for the move of the conduction-band bottom to HSE06's, the last electron at a charge of −2 and −4 is bound hardly more deeply, if at all, than one that traps itself in the perfect crystal, which gains 1.02 eV with its self-interaction avoided. So it may belong or pass to the host, and those charges may not be stable. An electron that might trap itself beside it wasn't sought. Only the nearest neighbours are listed, so longer bonds may be left out. HSE06 often makes so wide a gap too narrow, by a few tenths of an eV or, in the widest, by over 2 eV, so levels may lie further from one edge or both than is given, and one just inside the true gap may be missed. The edges' error also passes into the formation energies of charged states, and of those with a shallow or localised carrier."]}, "run_times": {"this_property": ["Our DFT code, r²SCAN single point (25 atoms, 54 k-points): 15 s on 4 vCPUs (AMD EPYC).", "Our DFT code, HSE06 single point (25 atoms, 3×3×3 k-mesh): 25 s on 16 vCPUs (AMD EPYC).", "Our DFT code, r²SCAN single point with band energies (25 atoms, 80 k-points, bands at 4 k-points): 16 s on 4 vCPUs (AMD EPYC).", "Our DFT code, r²SCAN DFPT Γ-point phonons, permittivity and Born charges with their ground state (25 atoms, 54 k-points, further k-points of its own for the field's response): 46 s on 16 vCPUs (AMD EPYC).", "pydefect, finite-size charge corrections, 35 runs: 2 to 4 s each on 4 vCPUs, summing to 84 s.", "Its runs, timed or not, include those on the perfect crystal, and any on an element, but not those behind its hull of competing phases."]}}